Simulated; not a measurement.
{"formula": "MnRh14Cu", "space_group": "P4/mmm", "property": "relaxed structure and formation energy", "method": {"name": "r²SCAN", "program": "dft", "known_error": "On magnetic metals in our tests, it missed measured formation enthalpies by 0.08 eV per atom and volumes by 2% on average. Its competing phases and elements may have used any of our builds. Put on one zero, their energies agreed within 0.13 meV per atom in nine of ten, but about one magnetic run in fifty ended in another state."}, "notes": ["A learned potential took the relaxation's first steps, and DFT finished it. No distortion of lower symmetry was looked for, except any that an order of spins or orbitals brings, so the crystal may be unstable against one.", "The hull is built from a list of measured and predicted phases of these elements, in the same method. Most of those were relaxed by a learned potential and then loosely by DFT, which in a few left the potential's cell as it was.", "In our tests the cohesive energies of 22 transition metals missed by 0.4 eV per atom on average, and a compound carries its elements' errors in proportion.", "The states at the Fermi level are averaged over about 0.1 eV.", "A label such as Rh1 counts that element's sites, in the structure's order.", "The formation energy is relative to antiferromagnetic δ-Mn (lower in r²SCAN than its usual form), fcc Rh and fcc Cu.", "Our list of phases has no other structure of this formula, so none was compared.", "r²SCAN can give a metal moments that are too large, or that the real one lacks, and can choose the wrong order."], "structure": {"cell": {"a": 5.36, "c": 7.589}, "sites": [["Mn", "1a", 0, 0, 0], ["Rh", "1b", 0, 0, 0.5], ["Rh", "1d", 0.5, 0.5, 0.5], ["Rh", "2e", 0, 0.5, 0.5], ["Rh", "2f", 0, 0.5, 0], ["Rh", "8r", 0.2501, 0.2501, 0.2501], ["Cu", "1c", 0.5, 0.5, 0]], "relaxed_in": "r²SCAN", "before_relaxation": {"source": "a calculated one from the Alexandria database", "space_group": "P4/mmm", "cell": {"a": 5.421, "c": 7.671}, "sites": [["Mn", "1a", 0, 0, 0], ["Rh", "1b", 0, 0, 0.5], ["Rh", "1d", 0.5, 0.5, 0.5], ["Rh", "2e", 0, 0.5, 0.5], ["Rh", "2f", 0, 0.5, 0], ["Rh", "8r", 0.2494, 0.2494, 0.2493], ["Cu", "1c", 0.5, 0.5, 0]]}}, "values": {"formation_energy_eV_per_atom": -0.031, "energy_above_hull_meV_per_atom": 34, "cohesive_energy_eV_per_atom": 5.24, "band_gap_eV": 0.0, "states_at_fermi_level_per_eV_per_atom": 1.26, "unenhanced_sommerfeld_coefficient_mJ_per_K2_per_mol_of_atoms": 2.96, "density_g_per_cm3": 11.87, "volume_Å3_per_atom": 13.63, "magnetic_order": "ferrimagnetic", "kind_of_order_is_decided_in_this_method": true, "net_moment_μB_per_formula_unit": 1.46, "dimensions_of_bonding": 3, "is_polar": false, "nearest_neighbours_Å": {"Mn–Rh": 2.68, "Rh–Cu": 2.68, "Rh–Rh": 2.68}, "neighbours": {"Mn": "12 Rh at 2.68 Å [cuboctahedron]", "Rh1, Rh2 and Rh3": "12 Rh at 2.68 Å [cuboctahedron]", "Rh4": "2 Mn at 2.68 Å, 2 Cu at 2.68 Å and 8 Rh at 2.68 Å [cuboctahedron]", "Rh5": "10 Rh at 2.68 Å, 1 Cu at 2.68 Å and 1 Mn at 2.68 Å [cuboctahedron]", "Cu": "12 Rh at 2.68 Å [cuboctahedron]"}, "shortest_distances_of_other_pairs_Å": {"Mn–Cu": 3.79}, "lowest_mixture_of_other_formulas": [{"formula": "MnRh7", "space_group": "Fm-3m", "share_of_atoms": 0.5, "formation_energy_eV_per_atom": -0.129, "structure_is_by_analogy": true}, {"formula": "Rh", "share_of_atoms": 0.438}, {"formula": "Cu", "share_of_atoms": 0.062}], "energy_above_that_mixture_meV_per_atom": 34}, "run_times": {"relaxation_and_ground_state": ["The learned potential PET-OMat, first guess at the structure, which DFT may not use (16 atoms): 12 s on 4 vCPUs (Intel Xeon).", "r²SCAN single point, 2 runs (16 atoms, spin-polarised): 48 s (36 k-points) and 2.2 min (216 k-points, light settings) on 4 vCPUs (Intel Xeon).", "r²SCAN relaxation, 2 runs (spin-polarised, 4 steps): 22 s (16 atoms, 245 k-points) and 71 s (32 atoms, 5×5×5 k-mesh) on 16 vCPUs (Intel Xeon).", "r²SCAN single point (16 atoms, 216 k-points, spin-polarised, light settings): 48 s on 4 vCPUs (Intel Xeon).", "r²SCAN single point, 10 runs (spin-polarised): from 10 s (16 atoms, 256 k-points, light settings) to 2.4 min (64 atoms, 64 k-points, light settings) on 16 vCPUs, summing to 9.8 min.", "r²SCAN single point with band energies (16 atoms, 1,200 k-points, bands at 100 k-points, spin-polarised): 81 s on 16 vCPUs (Intel Xeon).", "Together these used 3.6 vCPU-hours."]}}